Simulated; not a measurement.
{"formula": "HfTi2Ni2Pd2As4", "space_group": "Pm", "property": "Bader charges", "method": {"name": "r²SCAN, with Bader's analysis of the density", "program": "our DFT code", "known_error": "In our tests on over 100 crystals, our DFT code's and VASP's mean charges of an element differed by 0.01 e in the median, and by about 0.3 e at most, in perchlorates, where our DFT code's match a calculation with all the electrons."}, "notes": ["Sites are numbered by element in the order of the structure's list, and are given only where an element's atoms differ by 0.05 e or more.", "A Bader charge is not an oxidation state: in a salt it's usually smaller, and in an alloy it also counts how the atoms share the space.", "Our own script averages the atoms' charges, and gives any maximum of the density on a bond between two like atoms of a non-metal or metalloid to those atoms.", "Electrons between the atoms, as in an electride, count as an atom's unless the density has a maximum there.", "The values leave out spin–orbit coupling."], "values": {"mean_charges_e": {"Hf": 1.66, "Ti": 1.46, "Ni": -0.16, "Pd": -0.42, "As": -0.86}, "charges_of_unlike_sites_e": {"Ti1": 1.43, "Ti2": 1.5, "As1": -0.81, "As2": -0.59, "As3": -0.93, "As4": -1.1}, "mean_basin_volumes_Å3": {"Hf": 13.2, "Ti": 10.5, "Ni": 12.7, "Pd": 18.3, "As": 20.2}}, "structure": {"cell": {"a": 6.374, "b": 3.738, "c": 7.434, "beta": 91.8}, "sites": [["Hf", "1a", 0, 0, 0], ["Ti", "1a", 0.4999, 0, 0.1225], ["Ti", "1b", 0.9258, 0.5, 0.6249], ["Ni", "1b", 0.3113, 0.5, 0.8731], ["Ni", "1b", 0.8308, 0.5, 0.2524], ["Pd", "1a", 0.0963, 0, 0.3772], ["Pd", "1a", 0.6074, 0, 0.7341], ["As", "1a", 0.2125, 0, 0.695], ["As", "1a", 0.6975, 0, 0.4169], ["As", "1b", 0.2348, 0.5, 0.1879], ["As", "1b", 0.7001, 0.5, 0.9463]], "relaxed_in": "r²SCAN", "starting_structure": "a calculated one from the Open Quantum Materials Database"}, "ground_state": {"method": "r²SCAN", "program": "our DFT code", "energy_above_hull_meV_per_atom": 36, "magnetic_order": "none"}, "run_times": {"this_property": ["Our DFT code, r²SCAN single point with Bader charges (11 atoms, 480 k-points): 49 s on 16 vCPUs (Intel Xeon)."]}}